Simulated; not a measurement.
{"formula": "Cs2CrCl4", "space_group": "I4/mmm", "property": "surface energy and work function", "of": {"face": "(1 1 0)", "termination": "half a plane of Cl, with Cs2CrCl2 at 1.79 Å beneath it as cut"}, "method": {"name": "r²SCAN+rVV10 on a slab", "program": "dft", "known_error": "In our r²SCAN tests on four faces of Fe and Ni, work functions were 0.25 to 1.0 eV too low, and Fe's mean surface energy matched measurement; other magnets' are untested."}, "notes": ["The slab was started in the crystal's magnetic order, and no other was tried at the face.", "The surface stress is rough: in our test on one face of a metal, it went from 0.8 to 1.9 N/m with the mesh and the thickness.", "The moments are sizes, for each element's outermost atoms, however deep those lie. Each is within a sphere whose radius is about 0.4 of its atom's shortest bond, so a change in that bond at the face changes the value by that alone.", "The cut leaves half of one plane on each side, and a face that ends in a whole plane can have very different values.", "The cut breaks 13.5 Cs–Cl (3.47 to 3.59 Å) and 3.4 Cr–Cl (2.53 Å) bonds per nm², for the two new faces together.", "In r²SCAN+U+rVV10 (U = 1 eV on Cr) the crystal is a metal. Here it's relaxed and cut without the U, which our slabs keep only for closed shells, or for magnets with a clear gap. The slab's d or f electrons may still have settled in other orbitals than the crystal's, which isn't checked directly.", "The slab's atoms weren't shaken in DFT, so any distortion that orders the orbitals at the face may have been missed. In our tests with a U on six faces whose ions have a choice of orbitals, shaking lowered two surface energies, by 12 and 23%.", "The slab is bare and stoichiometric. A learned potential (PET-OMat) chose its cut and starting positions, from which r²SCAN+rVV10 relaxed it, with its middle held. A reconstruction may have been missed, and no other thickness was tried.", "The remaining notes are on the crystal's structure and ground state.", "A real form can lie above another if it is made at high pressure or temperature. DFT can also misrank two forms, as r²SCAN puts rutile above anatase, and hcp Co above bcc.", "Without a U, r²SCAN+rVV10 can turn an insulating oxide or halide with moments into a metal.", "r²SCAN+rVV10 can give a metal moments that are too large, or that the real one lacks, and can choose the wrong order."], "caution": "Some of these results are doubtful; see the notes after them.", "values": {"surface_energy_J_per_m2": 0.27, "work_function_eV": null, "tensile_surface_stress_averaged_over_directions_N_per_m": 0.2, "outer_atoms_move_out_from_slab_middle_A": {"Cl": -0.06}, "moment_within_spheres_of_topmost_atoms_μB": {"Cr": 3.36}, "their_moment_within_spheres_in_the_crystal_μB": {"Cr": 3.49}}, "structure": {"cell": {"a": 5.069, "c": 16.549}, "sites": [["Cs", "4e", 0, 0, 0.3566], ["Cr", "2a", 0, 0, 0], ["Cl", "4c", 0, 0.5, 0], ["Cl", "4e", 0, 0, 0.1473]], "relaxed_in": "r²SCAN+rVV10", "starting_structure": "a calculated one from the Materials Project", "slab": {"atoms": 21, "thickness_A": 10.8, "surface_cell": {"a": 7.17, "b": 9.02, "gamma": 113.4}}}, "ground_state": {"method": "r²SCAN+rVV10", "program": "dft", "energy_above_hull_meV_per_atom": 9, "magnetic_order": "ferromagnetic", "kind_of_order_is_decided_in_this_method": false}, "notes_on_the_results": {"notes": ["The crystal has next to no gap, but the slab has one of 0.37 eV, and its Fermi level is taken at the middle of that. So its levels are unreliable, and aren't given as values.", "The atoms of so soft a crystal can stay where the learned potential left them, with forces under the limit, so the outer atoms' moves are unsure.", "The remaining notes are on the crystal's structure and ground state.", "The crystal lies 9 meV per atom above another structure of this formula, one built by analogy with a form of Rb₂CrCl₄, in space group Cmce.", "The magnetic order is undecided, since the lowest states are too close to rank with confidence.", "The Cr ions lie on a symmetry axis and, by a rough count from the net moment, may have their d level partly filled, and no run started from a Jahn–Teller distortion that alternates from ion to ion. So r²SCAN+rVV10 could have missed a gap that needs such a distortion, or an order of the orbitals or charges."]}, "run_times": {"this_property": ["The learned potential PET-OMat, first guess at the structure, which DFT may not use (7 atoms): 7 s on 4 vCPUs (Intel Xeon).", "The learned potential PET-OMat, screening and relaxations of candidate slabs, 3 runs (at most 96 atoms): from 52 s (1 face) to 2.1 min (13 faces) on 16 vCPUs (Intel Xeon), summing to 4.1 min.", "r²SCAN+rVV10 relaxation in a fixed cell, 3 runs (spin-polarised, cell with vacuum): from 24 s (14 atoms, 64 k-points, 3 steps) to 4.5 min (42 atoms, 16 k-points, 5 steps) on 16 vCPUs (Intel Xeon), summing to 6.1 min.", "r²SCAN+rVV10 single point, 6 runs (spin-polarised): from 15 s (14 atoms, 121 k-points, cell with vacuum) to 4.2 min (42 atoms, 36 k-points, cell with vacuum) on 16 vCPUs (Intel Xeon), summing to 10 min.", "r²SCAN+rVV10 single point with band energies, 2 runs (spin-polarised, cell with vacuum): 2.9 min (21 atoms, 64 k-points, bands at 15 k-points) and 5.3 min (42 atoms, 36 k-points, bands at 14 k-points) on 16 vCPUs (Intel Xeon).", "Together these used 7.6 vCPU-hours.", "These runs were for 3 cuts of its faces together."]}}